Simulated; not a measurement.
{"formula": "Ba3La3Ti4NbO18", "space_group": "R3m", "property": "relaxed structure and formation energy", "method": {"name": "r²SCAN", "program": "dft", "known_error": "On oxides and halides in our tests, it missed measured formation enthalpies by 0.07 eV per atom and volumes by 1% on average. Its competing phases and elements may have used any of our builds. Put on one zero, their energies agreed within 0.13 meV per atom in nine of ten, but about one magnetic run in fifty ended in another state."}, "notes": ["A learned potential took the relaxation's first steps, and DFT finished it. No distortion of lower symmetry was looked for, except any that an order of spins or orbitals brings, so the crystal may be unstable against one.", "The hull is built from a list of measured and predicted phases of these elements, in the same method. Most of those were relaxed by a learned potential and then loosely by DFT, which in a few left the potential's cell as it was.", "In our tests the cohesive energies of 22 transition metals missed by 0.4 eV per atom on average, and a compound carries its elements' errors in proportion.", "A label such as Ba1 counts that element's sites, in the structure's order.", "Our list of phases has no other structure of this formula, so none was compared.", "The relaxed crystal is itself among the listed phases, one from the Materials Project.", "The gap in r²SCAN is typically 20 to 30% too narrow, by our tests."], "structure": {"cell": {"a": 5.624, "c": 40.892}, "sites": [["Ba", "3a", 0, 0, 0], ["Ba", "3a", 0, 0, 0.1732], ["Ba", "3a", 0, 0, 0.4464], ["La", "3a", 0, 0, 0.2721], ["La", "3a", 0, 0, 0.5481], ["La", "3a", 0, 0, 0.7234], ["Ti", "3a", 0, 0, 0.0847], ["Ti", "3a", 0, 0, 0.3605], ["Ti", "3a", 0, 0, 0.6372], ["Ti", "3a", 0, 0, 0.9134], ["Nb", "3a", 0, 0, 0.8118], ["O", "9b", 0.1628, 0.8372, 0.6125], ["O", "9b", 0.164, 0.836, 0.7765], ["O", "9b", 0.1657, 0.8343, 0.501], ["O", "9b", 0.1665, 0.8335, 0.0563], ["O", "9b", 0.168, 0.832, 0.3356], ["O", "9b", 0.1695, 0.8305, 0.8939]], "relaxed_in": "r²SCAN", "before_relaxation": {"source": "a calculated one from the Alexandria database", "space_group": "R3m", "cell": {"a": 5.679, "c": 41.309}, "sites": [["Ba", "3a", 0, 0, 0], ["Ba", "3a", 0, 0, 0.1727], ["Ba", "3a", 0, 0, 0.4459], ["La", "3a", 0, 0, 0.2708], ["La", "3a", 0, 0, 0.5465], ["La", "3a", 0, 0, 0.7231], ["Ti", "3a", 0, 0, 0.0841], ["Ti", "3a", 0, 0, 0.3601], ["Ti", "3a", 0, 0, 0.6368], ["Ti", "3a", 0, 0, 0.9135], ["Nb", "3a", 0, 0, 0.8113], ["O", "9b", 0.1632, 0.8368, 0.6128], ["O", "9b", 0.164, 0.836, 0.7766], ["O", "9b", 0.1649, 0.8351, 0.5013], ["O", "9b", 0.1662, 0.8338, 0.0565], ["O", "9b", 0.1686, 0.8314, 0.3362], ["O", "9b", 0.1696, 0.8304, 0.8941]]}}, "values": {"formation_energy_eV_per_atom": -3.448, "energy_above_hull_meV_per_atom": 43, "cohesive_energy_eV_per_atom": 6.7, "band_gap_eV": 2.94, "gap_is_direct": false, "least_direct_gap_eV": 2.95, "density_g_per_cm3": 6.23, "volume_Å3_per_atom": 12.87, "magnetic_order": "none", "dimensions_of_bonding": 3, "is_polar": true, "nearest_neighbours_Å": {"Ti–O": 1.83, "Nb–O": 1.87, "La–O": 2.43, "Ba–O": 2.72}, "neighbours": {"Ba1 and Ba3": "12 O at 2.75 to 2.83 Å [BaO₁₂ cuboctahedron]", "Ba2": "12 O (3 at 2.72, 6 at 2.82 and 3 at 3.07 Å) [BaO₁₂ anticuboctahedron]", "La1": "12 O (3 at 2.43, 6 at 2.83 and 3 at 3.07 Å) [LaO₁₂ cuboctahedron]", "La2": "12 O (3 at 2.51, 6 at 2.86 and 3 at 3.08 Å) [LaO₁₂ anticuboctahedron]", "La3": "12 O (3 at 2.70, 3 at 2.75 and 6 at 2.81 Å) [LaO₁₂ cuboctahedron]", "Ti1, Ti2 and Ti3": "6 O at 1.88 to 2.07 Å [TiO₆ octahedron, uneven bonds, angles 85 to 95°]", "Ti4": "6 O (3 at 1.83 and 3 at 2.13 Å) [TiO₆ octahedron, uneven bonds, angles 85 to 103°]", "Nb": "6 O (3 at 1.87 and 3 at 2.15 Å) [NbO₆ octahedron, uneven bonds, angles 80 to 98°]", "O1": "2 Ti at 1.88 and 2.13 Å (174° apart), 1 Ba at 2.77 Å and 3 La (2 at 2.83 and 1 at 3.08 Å)", "O2": "1 Ti at 1.94 Å, 1 Nb at 2.15 Å (Ti–O–Nb 170°), 1 La at 2.70 Å and 3 Ba (2 at 2.82 and 1 at 3.07 Å)", "O3": "1 Nb at 1.87 Å, 1 La at 2.51 Å and 3 Ba (1 at 2.75 and 2 at 2.82 Å)", "O4 and O5": "2 Ti at 1.93 to 2.07 Å (173 to 179° apart), 2 La at 2.75 to 3.07 Å and 2 Ba at 2.81 to 2.83 Å", "O6": "1 Ti at 1.83 Å, 3 La (1 at 2.43 and 2 at 2.86 Å) and 1 Ba at 2.72 Å"}, "shortest_distances_of_other_pairs_Å": {"La–Ti": 3.41, "Ba–Ti": 3.43, "Ba–Nb": 3.44, "La–Nb": 3.61, "Ba–La": 3.66, "Ti–Ti": 3.99}, "lowest_mixture_of_other_formulas": [{"formula": "BaLa2Ti3O10", "space_group": "P2_1/m", "share_of_atoms": 0.414, "formation_energy_eV_per_atom": -3.571, "structure_is_by_analogy": true}, {"formula": "Ba5Nb4O15", "space_group": "P-3m1", "share_of_atoms": 0.207, "formation_energy_eV_per_atom": -3.21, "structure_is_from": "the Materials Project"}, {"formula": "La2TiO5", "space_group": "Pnma", "share_of_atoms": 0.207, "formation_energy_eV_per_atom": -3.678, "structure_is_from": "the Materials Project"}, {"formula": "BaTiO3", "space_group": "R3m", "share_of_atoms": 0.172, "formation_energy_eV_per_atom": -3.408, "structure_is_from": "the Materials Project"}], "energy_above_that_mixture_meV_per_atom": 43}, "notes_on_the_results": {"notes": ["Through its 12 O, Ba1 shares faces with 6 La and 8 Ti, and corners with 9 Ba and 3 La. Through its 12 O, Ba2 shares faces with 3 Ba, 4 La, 1 Ti and 3 Nb, and corners with 6 Ba, 3 La and 3 Ti. Through its 12 O, Ba3 shares faces with 3 Ba, 4 La, 4 Ti and 3 Nb, and corners with 9 Ba. Through its 12 O, La1 shares faces with 4 Ba, 3 La and 7 Ti, and corners with 9 La. Through its 12 O, La2 shares faces with 4 Ba, 3 La and 4 Ti, and corners with 3 Ba, 6 La and 3 Nb. Through its 12 O, La3 shares faces with 6 Ba, 7 Ti and 1 Nb, and corners with 3 Ba and 9 La. Through its 6 O, each Ti shares faces with 1 to 5 Ba and 3 to 6 La, and corners with 0 to 3 Ba, 3 to 6 Ti (Ti–O–Ti 173 to 179°) and 0 to 3 Nb. Through its 6 O, Nb shares faces with 6 Ba and 1 La, and corners with 3 La and 3 Ti.", "The formation energy is relative to bcc Ba, double hcp La, ω-Ti (lower in r²SCAN than its usual form), bcc Nb and O₂ molecules.", "No moments survive from a start with parallel spins.", "The band gap is indirect, from Γ to the zone-boundary point k = (0, 0, 1.5). At their nearest, the two edges' k-points lie 0.23 Å⁻¹ apart. The least direct gap lies at Γ. Here k is in the reciprocal axes of the conventional cell."]}, "run_times": {"relaxation_and_ground_state": ["The learned potential PET-MAD, first guess at the structure, which DFT may not use (29 atoms): 16 s on 4 vCPUs (AMD EPYC).", "r²SCAN single point (29 atoms, 32 k-points, spin-polarised): 36 s on 4 vCPUs (AMD EPYC).", "r²SCAN single point (29 atoms, 121 k-points): 13 s on 16 vCPUs (AMD EPYC).", "r²SCAN relaxation (29 atoms, 32 k-points, 8 steps): 18 s on 16 vCPUs (AMD EPYC).", "r²SCAN single point with band energies (29 atoms, 32 k-points, bands at 40 k-points): 18 s on 16 vCPUs (AMD EPYC).", "r²SCAN single point with band energies (29 atoms, 32 k-points, bands at 8 k-points): 27 s on 4 vCPUs (AMD EPYC).", "Together these used 18 vCPU-minutes."]}}